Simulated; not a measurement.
{"formula": "LuY3O6", "space_group": "C2", "property": "point defect", "of": {"defect": "Y on Lu's site", "site": ["Lu", "2a", 0, 0, 0]}, "method": {"name": "r²SCAN supercell at one k-point, searched from several starting structures in PBEsol, corrected for its size, and set against HSE06's band edges", "program": "VASP 6.6.1, with our DFT code for the band edges and the permittivity, and pydefect 0.10.1 for the correction"}, "notes": ["An electron that might trap itself beside it wasn't sought. This Y has no valence electron left to give once the defect's charge is 0, so at +2 the further holes are on the host's atoms. Only the nearest neighbours are listed, so longer bonds may be left out. HSE06 often makes so wide a gap too narrow, by a few tenths of an eV or, in the widest, by over 2 eV, so levels may lie further from one edge or both than is given, and one just inside the true gap may be missed. The edges' error also passes into the formation energies of charged states, and of those with a shallow or localised carrier.", "The remaining notes are on the crystal's structure and ground state.", "The gap in r²SCAN is typically 20 to 30% too narrow, by our tests."], "caution": "Some of these results are doubtful; see the notes after them.", "values": {"host_band_gap_eV": 5.59, "stable_charges": [0], "further_charges_may_be_stable": true, "transition_levels": [], "formation_energy_with_fermi_level_at_valence_band_top_eV": {"0": -0.09}, "formation_energy_with_fermi_level_in_mid_gap_eV": -0.09, "growth_for_these_energies": {"favours_the_defect": "most", "chemical_potentials_from_elements_at_0_K_eV": {"Y": -0.03, "Lu": 0.0}, "in_equilibrium_with": ["solid Lu₂O₃ from the Materials Project", "solid Y₂O₃ from the Materials Project"]}}, "structure": {"cell": {"a": 14.913, "b": 10.548, "c": 10.543, "beta": 134.99}, "sites": [["Lu", "2a", 0, 0, 0], ["Lu", "2a", 0, 0.498, 0], ["Lu", "4c", 0.249, 0.2819, 0.2166], ["Y", "2b", 0, 0.0636, 0.5], ["Y", "2b", 0, 0.5656, 0.5], ["Y", "4c", 0.0009, 0.2808, 0.2478], ["Y", "4c", 0.0005, 0.7827, 0.7504], ["Y", "4c", 0.2174, 0.5319, 0.4671], ["Y", "4c", 0.2187, 0.0319, 0.969], ["Y", "4c", 0.249, 0.7819, 0.2809], ["O", "4c", 0.0959, 0.6501, 0.2038], ["O", "4c", 0.0981, 0.4119, 0.4879], ["O", "4c", 0.0995, 0.1517, 0.995], ["O", "4c", 0.1017, 0.9104, 0.7087], ["O", "4c", 0.128, 0.9249, 0.2778], ["O", "4c", 0.1285, 0.423, 0.9793], ["O", "4c", 0.1301, 0.1409, 0.4787], ["O", "4c", 0.1305, 0.6427, 0.7814], ["O", "4c", 0.1395, 0.8818, 0.0202], ["O", "4c", 0.1409, 0.1842, 0.7626], ["O", "4c", 0.1417, 0.3798, 0.2587], ["O", "4c", 0.1432, 0.6863, 0.5239]], "relaxed_in": "r²SCAN", "starting_structure": "a guess, made by putting other elements into another crystal's structure, and relaxing or resizing it with learned potentials"}, "ground_state": {"method": "r²SCAN", "program": "our DFT code", "energy_above_hull_meV_per_atom": 2, "magnetic_order": "none"}, "notes_on_the_results": {"notes": ["Charges from +2 to −2 were calculated, in a supercell of 80 atoms whose images lie 10.5 Å apart. There, at one mean-value k-point, away from Γ, VASP relaxed 19 defect structures with PBEsol, and then, with r²SCAN, the best at each charge that the defect held. A relaxation stops, often at its first step in the second functional, once it is predicted to gain under 4 meV more in the first or 8 meV in the second, and that gain is counted. One that runs out of steps may have up to 50 meV left. The size correction (after Kumagai and Oba) uses a static permittivity of 12.7 to 12.9 by axis. Of three sites it is on the one that is lowest at a charge of 0, by 0.00 and 0.00 eV in PBEsol. Its other charges were started only there, and on another site its levels may differ.", "Aligned by the mean electrostatic potential, HSE06's valence-band top lies 0.84 eV below r²SCAN's, and its conduction-band bottom 0.24 eV above r²SCAN's, whose gap is 4.51 eV with the supercell's settings. Unless it is said below, a deep level stays put while those edges move, so its depth changes by that edge's shift.", "The charges' crossing (+2/0) lies 0.26 eV above the valence-band top.", "At a charge of 0, it has 6 O at 2.24 to 2.33 Å, where Lu had 6 O at 2.21 to 2.30 Å. At a charge of −1, with one unpaired electron and 73% of the atoms' spin on four Y, it has 6 O at 2.23 to 2.35 Å, where Lu had 6 O at 2.21 to 2.30 Å. At a charge of +2, it has 6 O at 2.21 to 2.26 Å, where Lu had 6 O at 2.21 to 2.30 Å, and 2 O atoms have moved 0.8 Å off their sites, and two O have formed a bond of 1.52 Å. At a charge of +1 the defect has the localised hole. 52% of its orbital is on one O, with 18% in all on two more O nearby. The first O's bond to Lu, of 2.23 Å, lengthens by 0.01 Å, and its 3 bonds to Y, of 2.24 to 2.34 Å, lengthen by between 0.06 and 0.19 Å.", "These energies put the crystal 2 meV per atom above its competing phases of other formulas, which is within the functional's error, so it is taken as level with them, which narrows the chemical potentials' range or fixes them.", "The following capture's numbers are only for information, and aren't settled, since the energy of one of its two charges isn't. At a charge of +1 the defect can capture an electron from the conduction-band bottom, which frees 5.21 eV. The atoms then move, by 2.2 amu^½ Å in mass-weighted distance, and give 0.89 eV to phonons, so the emission peaks at 4.33 eV. Of that relaxation, 0.31 eV is the correction for the cell's size, mostly for the ions' polarisation beyond it. The motion and its forces are only those within the cell. By the forces that set off that motion, the phonons' mean energy is 50 meV, and so the Huang–Rhys factor is 18. That makes the band 0.49 eV wide at half its height in the cold, and 0.57 eV at 300 K. The two states' parabolas cross 5.3 eV up, which is the classical barrier to capture without light. Any error in HSE06's gap passes into these energies.", "At a charge of −1, but for the move of the conduction-band bottom to HSE06's, electrons are bound hardly more deeply than in the perfect crystal, if at all, and may lie on the host. So that charge isn't counted. A hole traps itself beside it by 0.38 eV, and in the perfect crystal by 0.49 eV, so the defect hardly binds it, and the energy and levels at a charge of +1 aren't counted. Whether a charge more positive than 0 is stable isn't known, since that turns on an energy that this method can't give. Whether a charge more negative than 0 is stable isn't known, since that turns on an energy that this method can't give.", "These numbers aren't settled, and are only for information. With the Fermi level at the valence-band top, the formation energy came out at −0.61 eV at a charge of +2, −0.47 eV at +1, 5.28 eV at −1 and 11.21 eV at −2. A localised carrier's energy is from an orbital of the distorted cell without it, and moves with its band edge from r²SCAN to HSE06. Counted from the valence-band top, the runs put the level (+2/+1) at 0.14 eV, the level (+1/0) at 0.38 eV and the level (0/−1) at 5.36 eV.", "O₂ is taken as no richer than at 1000 K and 1 bar, and all else is at 0 K. When neutral it costs about nothing, so it mixes freely with the host."], "on_the_method": {"known_error": "This sort of defect wasn't checked systematically, but donors' levels deeper than 0.1 eV were 0.4 eV from measured ones on average, and anion vacancies' 0.6 eV; formation energies were 0.5 eV off for Schottky and Frenkel pairs, nearly all in halides, and a like calculation of neutral oxygen vacancies was 0.8 eV off."}}, "run_times": {"this_property": ["Our DFT code, r²SCAN single point (40 atoms, 24 k-points): 16 s on 16 vCPUs (AMD EPYC).", "Our DFT code, HSE06 single point with band energies (40 atoms, 2×2×2 k-mesh, bands at 2 k-points): 5.1 min on 16 vCPUs (AMD EPYC).", "Our DFT code, r²SCAN single point with band energies (40 atoms, 32 k-points, bands at 4 k-points): 25 s on 16 vCPUs (AMD EPYC).", "Our DFT code, r²SCAN DFPT Γ-point phonons, permittivity and Born charges with their ground state (40 atoms, 24 k-points, further k-points of its own for the field's response): 5.0 min on 16 vCPUs (AMD EPYC).", "pydefect, finite-size charge corrections, 22 runs: 2 to 5 s each on 4 vCPUs, summing to 54 s.", "Its runs, timed or not, include those on the perfect crystal, and any on an element, but not those behind its hull of competing phases."]}}